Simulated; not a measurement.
{"formula": "Hf4Fe2In5", "space_group": "P2/m", "property": "plasma frequency and Fermi velocity", "method": {"name": "r²SCAN", "program": "The DFT code and BoltzTraP2 26.3.1", "known_error": "In our tests on 28 metals, its plasma frequencies missed the measured ones by 13% in the median and were mostly too high, most of all in the magnets Fe and FeSn, at 1.7 and 2.6 times the measured."}, "notes": ["BoltzTraP2 interpolated the bands from 1870 irreducible k-points. The sums over the Fermi surface are at 300 K, without spin–orbit coupling. The plasma frequency is Drude's, unscreened. All electrons are taken to have one mean free path λ, which isn't calculated. Correlations that make electrons heavier are left out.", "These are the figures of the magnetic order that is given, and can change much with that order.", "The remaining notes are on the crystal's structure and ground state.", "r²SCAN puts the magnetic metals Cr, Fe and Co too low in energy beside many of their compounds, so one that has been made can seem unstable, most of all where that element is among its competing phases.", "r²SCAN can give a metal moments that are too large, or that the real one lacks, and can choose the wrong order."], "values": {"plasma_frequency_eV": 3.33, "rms_fermi_velocity_1e5_m_per_s": 4.58, "resistivity_times_mean_free_path_1e-16_ohm_m2": 22.1, "lowest_plasma_frequency_eV": 2.22, "highest_plasma_frequency_eV": 4.44, "resistivity_times_mean_free_path_along_best_axis_1e-16_ohm_m2": 13.3, "resistivity_times_mean_free_path_along_worst_axis_1e-16_ohm_m2": 39.9, "spin_polarisation_of_current_percent": 20}, "structure": {"cell": {"a": 7.515, "b": 3.267, "c": 9.037, "beta": 94.84}, "sites": [["Hf", "2m", 0.3009, 0, 0.5632], ["Hf", "2m", 0.3133, 0, 0.1593], ["Fe", "2n", 0.4246, 0.5, 0.3681], ["In", "1b", 0, 0.5, 0], ["In", "2n", 0.0408, 0.5, 0.3348], ["In", "2n", 0.3477, 0.5, 0.8617]], "relaxed_in": "r²SCAN", "starting_structure": "a calculated one, made by putting other elements into a structure from the Materials Project or the Crystallography Open Database and relaxing it with the learned potential PET-OMat"}, "ground_state": {"method": "r²SCAN", "program": "dft", "energy_above_hull_meV_per_atom": 7, "magnetic_order": "ferromagnetic"}, "notes_on_the_results": {"notes": ["The plasma frequency is 4.44 eV along b, 2.93 at 3° from the normal to the ab plane and 2.22 at 3° from a, with a root mean square of 3.33.", "The resistivity times λ is 13.3 × 10⁻¹⁶ Ω m² along b, 28.1 at 6° from the normal to the ab plane and 39.9 at 6° from a, with a harmonic mean of 22.1.", "The mean plasma frequency is 2.58 eV for the majority spin and 2.11 eV for the minority spin, which add in squares. In these sums the two spins have 0.25 and 0.16 states per eV and atom, with root-mean-square velocities of 4.55 and 4.63 × 10⁵ m/s. With one relaxation time, the current's spin polarisation is 20%, in favour of the majority spin."]}, "run_times": {"this_property": ["r²SCAN single point with band energies, 9 runs (11 atoms, 400 k-points, spin-polarised): from 41 s (bands at 96 k-points) to 88 s (bands at 320 k-points) on 16 vCPUs, summing to 10 min.", "BoltzTraP2, band interpolation and Boltzmann transport, 4 runs (11 atoms): from 7 s (14 bands, 96 irreducible k-points) to 31 s (14 bands, 1,870 irreducible k-points) on 4 vCPUs (AMD EPYC), summing to 56 s.", "Together these used 2.8 vCPU-hours."]}}